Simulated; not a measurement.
{"formula": "WMnRh6", "space_group": "P4/mmm", "property": "optical response and colour of a metal", "method": {"name": "r²SCAN", "program": "dft", "known_error": "In our tests on 21 metals, its reflectance near 633 nm missed the measured one by 4 percentage points in the median, but by 19 to 28 in copper, TiN and AuAl₂, and in an earlier test by 38 in VN."}, "notes": ["The spectrum is that of independent particles, without local fields or spin–orbit coupling. The free electrons' damping isn't calculated, but taken as 0.1 eV. The transitions between bands are smeared by 0.1 eV, and their lifetimes, which would smooth peaks and dips, are left out.", "A reflectance is a flat surface's at normal incidence, and the colour is that of its mirror reflection in daylight. They and ε are means over polarisations. The film is free-standing and has that mean ε, and the sunlight is AM1.5G. The sphere is far smaller than the wavelength, and a value for a range is a mean over photon energy.", "These are the figures of the magnetic order that is given, and can change much with that order. The plasma energy and colour can be far off if the moments are false.", "The lowest plasmon is taken as the first energy at which ε₁ rises through zero with an ε₂ under 2, or under 5 if that zero is sharp. The strongest peak of energy loss can lie far higher. Over 8 eV ε₁ often grazes zero, so the plasmon can be many eV wide, and another zero could have counted. Its energy hasn't been tested against measurement.", "The remaining notes are on the crystal's structure and ground state.", "r²SCAN can give a metal moments that are too large, or that the real one lacks, and can choose the wrong order."], "values": {"unscreened_plasma_energy_of_free_electrons_eV": 5.58, "least_unscreened_plasma_energy_over_polarisations_eV": 5.05, "polarisation_of_plasmon_and_onset": "across c", "lowest_plasmon_eV": 9.56, "interband_onset_eV": null, "reflectance_percent": {"450 nm": 68, "550 nm": 70, "633 nm": 68, "650 nm": 67}, "permittivity_at_633_nm": {"ε1": -0.83, "ε2": 50}, "interband_ε2": {"0.5 eV": 83, "0.75 eV": 60, "1 eV": 56, "1.25 eV": 55, "1.5 eV": 46, "2 eV": 50, "3 eV": 29, "5 eV": 6.8}, "plasmonic_quality_−ε1/ε2_at_633_nm": 0.02, "colour_CIELAB": {"L*": 87, "a*": 0, "b*": 1, "C*": 1}, "sunlight_absorbed_by_an_opaque_piece_percent": 31, "daylight_through_a_10_nm_film_percent": 8, "width_of_hyperbolic_range_eV": 0.0, "absorption_of_a_small_sphere_in_water_um2_per_um3": {"400 to 700 nm": 6.8, "700 to 1350 nm": 2.8}, "mean_interband_ε2_from_800_to_2500_nm": 57}, "structure": {"cell": {"a": 5.406, "c": 3.814}, "sites": [["W", "1a", 0, 0, 0], ["Mn", "1c", 0.5, 0.5, 0], ["Rh", "2f", 0, 0.5, 0], ["Rh", "4k", 0.2466, 0.2466, 0.5]], "relaxed_in": "r²SCAN", "starting_structure": "a calculated one from the Alexandria database"}, "ground_state": {"method": "r²SCAN", "program": "dft", "energy_above_hull_meV_per_atom": 0, "magnetic_order": "ferromagnetic"}, "notes_on_the_results": {"notes": ["The free electrons' plasma energy is 5.58 eV (5.8 across c and 5.0 along c). The plasmon is given for light polarised across c, where the crystal conducts best. That polarisation's ε₁ first rises through zero at 1.13 eV, but with an ε₂ of 58 that is too damped to count as a plasmon. The lowest zero that is sharp, or has little loss, is the plasmon at 9.56 eV.", "For light polarised across c, the ε₂ of the transitions between bands is already over 1 at 0.3 eV, the lowest energy that is looked at, so no onset is given. A clear window, in which it stays under 1 just above the plasmon, is looked for only where the plasmon lies under 5 eV.", "At 633 nm, by axis, ε is −5.7 + 48i across c and 8.8 + 53i along c. Depending on the polarisation, it reflects 68% across c and 66% along c, a contrast of 2 points.", "The absorption of a small sphere of it in water has no strong, clear peak between 0.5 and 5 eV, but rises to 57 μm² per μm³ by 5 eV. The sphere's plasmon needs ε₁ near −3.5 and a small ε₂.", "From 1.19 eV to 2.08 eV, ε₁ is negative for one polarisation and positive for another, and that is the widest of several such stretches. But to count as hyperbolic it has to be larger in size than ε₂ in both, and no such range is 0.05 eV wide. Within that stretch it comes nearest at 1.98 eV, where ε is −6.3 + 48i across c and 7.6 + 54i along c."]}, "run_times": {"this_property": ["r²SCAN single point with independent-particle optics (8 atoms, 896 k-points, 448-point k-mesh for the optics, 146 bands, k·p interpolation between the k-points, spin-polarised): 3.5 min on 4 vCPUs (AMD EPYC)."]}}